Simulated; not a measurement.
{"material": "amorphous Si₇₀P₁₆Mg₁₄ oxide", "nominal_atomic_percent": {"Mg": 4.76, "O": 65.99, "P": 5.44, "Si": 23.81}, "how_its_cells_were_made": "The learned potential PET-MAD-S 1.6 cooled 6 melts of about 100 atoms (starting temperature 3600 to 4400 K) at 79 to 96 K/ps, with its pressure corrected to DFT's, to 45% of their starting temperature, and then to 300 K in a few ps. VASP, in r²SCAN+rVV10 without spin, then relaxed each glass's atoms and volume at 0 K. Springs kept the hot anions from pairing. So fast a quench leaves more disorder than a real glass has, and the composition may really crystallise or unmix.", "cell": "Number 2 of 6. One cell's values scatter about the glass's.", "atoms_in_the_cell": {"Mg": 4, "O": 67, "P": 6, "Si": 24}, "structure": {"method": "A learned potential's quench, last relaxed in r²SCAN+rVV10 by our DFT code.", "cubic_cell_side_angstrom": 11.125, "positions_angstrom": {"Mg": [[10.37, 1.03, 0.14], [3.74, 7.01, 4.19], [8.05, 10.86, 10.42], [8.72, 4.25, 5.37]], "O": [[9.88, 9.95, 3.08], [7.21, 3.14, 8.55], [5.27, 0.66, 1.47], [10.27, 7.83, 4.35], [0.86, 4.96, 5.67], [6.7, 6.74, 3.99], [9.1, 8.38, 7.76], [2.03, 4.8, 1.21], [2.07, 3.55, 9.87], [4.57, 10.34, 8.29], [9.61, 3.92, 9.31], [3.98, 10.78, 10.74], [7.69, 3.54, 11.07], [6.13, 9.76, 0.31], [8.56, 9.06, 10.23], [2.61, 5.23, 3.73], [7.26, 5.16, 1.93], [1.35, 1.34, 3.09], [4.66, 2.95, 9.34], [2.68, 7.12, 2.17], [6.27, 0.73, 10.25], [3.85, 2.16, 3.05], [8.72, 9.47, 5.49], [4.92, 6.21, 5.79], [11.07, 8.38, 9.53], [5.24, 10.47, 5.82], [3.99, 8.93, 1.4], [7.41, 9.52, 2.61], [2.38, 2.77, 5.04], [0.67, 3.83, 3.3], [3.47, 2.2, 0.4], [6.83, 7.91, 6.4], [1.77, 8.44, 0.29], [1.91, 7.51, 4.67], [2.17, 9.67, 9.18], [0.16, 5.4, 8.02], [3.08, 5.88, 10.23], [0.36, 10.71, 10.83], [6.25, 7.43, 1.56], [0.45, 9.47, 5.55], [5.03, 6.03, 8.46], [0.37, 5.45, 10.54], [8.72, 2.32, 5.37], [8.94, 1.47, 9.94], [0.19, 6.39, 2.57], [5.71, 1.38, 7.38], [4.33, 8.79, 4.09], [2.81, 9.28, 6.21], [8.14, 0.55, 3.63], [3.14, 0.17, 4.64], [9.6, 5.42, 4.13], [1.83, 9.54, 2.59], [4.94, 7.69, 10.43], [0.07, 2.5, 1.0], [5.61, 3.27, 1.55], [9.31, 6.52, 9.55], [7.16, 10.23, 7.57], [10.21, 0.27, 5.05], [9.98, 2.08, 3.27], [7.41, 5.31, 6.14], [5.6, 5.21, 10.93], [2.8, 1.15, 9.07], [1.16, 7.49, 6.97], [8.9, 7.08, 2.4], [5.05, 3.86, 7.0], [8.79, 0.08, 1.2], [2.83, 5.42, 7.19]], "P": [[9.28, 1.31, 4.41], [1.58, 8.44, 5.79], [5.41, 11.11, 0.09], [10.02, 6.67, 3.42], [8.5, 10.49, 2.53], [2.48, 8.63, 1.66]], "Si": [[4.51, 2.13, 1.61], [1.27, 5.83, 6.98], [9.46, 8.14, 9.34], [0.96, 9.39, 10.27], [3.33, 10.75, 9.21], [4.45, 5.35, 7.13], [1.87, 4.91, 10.73], [6.59, 6.53, 5.6], [7.3, 6.67, 2.5], [3.25, 2.45, 9.93], [10.13, 9.61, 4.7], [3.93, 9.93, 5.07], [1.66, 4.13, 4.55], [5.71, 10.9, 7.28], [8.36, 2.95, 9.71], [2.68, 1.53, 3.98], [6.56, 4.31, 0.75], [5.7, 2.82, 8.08], [4.66, 6.15, 10.02], [0.28, 2.42, 2.54], [5.34, 8.38, 0.69], [1.72, 5.8, 2.42], [7.96, 8.99, 6.82], [10.37, 5.33, 9.38]]}}, "density": {"method": "The volume that VASP's r²SCAN+rVV10 gave after the learned potential's quench.", "known_error": "It was 4% from the measured density (root mean square) in 45 oxide glasses and dense films.", "g_per_cm3": 2.45}, "thermal_conductivity": {"method": "Calculated by the harmonic theory of Allen and Feldman, in r²SCAN+rVV10 without spin, by our plane-wave PAW DFT code. That relaxed the cell's atoms again at its volume, to 0.003 eV/Å, and found its force constants by perturbation theory, at 500 eV and Γ. They were interpolated to 4×4×4 wavevectors, with the long-ranged forces of the Born charges. A mode's diffusivity sums its couplings to the others by the heat flux, and we gave that sum's delta function a Gaussian's standard deviation of 1.5 meV, which is four spacings of the lower half of the modes. The modes have Bose–Einstein statistics, and the structure is frozen at every temperature. Anharmonicity, the long free paths of sound waves, any electrons' heat and a film's interfaces are left out.", "known_error": "It usually reads low, and it failed its check on films. For about 55 bulk oxide glasses at room temperature, it gave a median 0.8 of the measured value, and 0.65 to 1.1 for eight in ten. About a quarter of those were measured as diffusivities, which we multiplied by our own heat capacities. For 19 oxide and nitride films the median was 0.8 too, but that range was 0.5 to 1.6, and it predicted the changes between one laboratory's films no better than assuming none. In–Zn and In–Ga–Zn oxides read 0.45 to 0.75, and no oxide of Hf or Zr could be checked. Other temperatures are nearly unchecked, and the cold values can be much lower still, as Si₃N₄'s was at 100 K.", "at_300_k_w_per_m_k": 0.924, "along_x_y_and_z_at_300_k_w_per_m_k": [0.941, 1.07, 0.762], "by_temperature_w_per_m_k": {"100 K": 0.458, "150 K": 0.639, "200 K": 0.766, "250 K": 0.856, "300 K": 0.924, "400 K": 1.02, "500 K": 1.08, "600 K": 1.11}}, "dielectric_response": {"method": "Perturbation theory in r²SCAN+rVV10 by our DFT code, on a shifted 2×2×2 mesh, with the ions' part from the harmonic modes at Γ. One soft mode can dominate that part in a cell.", "known_error": "These weren't themselves checked against measurements. In 356 oxide cells both constants were a median 2% above those of a method in VASP, whose static constant erred by about 25% against measured oxides. That one was 1.6 to 1.8 times too high for five of nine films with much La or Zr, and only 0.4 to 0.6 of the four highest measured constants, those of Nb₂O₅, SrTa₂O₆, LaLuO₃ and a bismuth borate.", "electronic_dielectric_constant": 2.29, "static_dielectric_constant": 4.97, "mean_born_charges_e": {"Mg": 2.03, "O": -1.61, "P": 3.37, "Si": 3.3}}, "run_times": ["r²SCAN+rVV10 relaxation, perturbation theory with a field and Allen–Feldman sums in our DFT code (101 atoms): 504 s on 16 vCPUs (AMD EPYC)."]}